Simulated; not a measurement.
{"formula": "Ni3Sn4", "space_group": "R-3m", "property": "phonon-limited electrical resistivity", "method": {"name": "Harmonic phonons and their coupling to the electrons by linear response in r²SCAN, without spin–orbit coupling, and then the Boltzmann equation, whose result our own script scales to the converged plasma energy", "program": "dft", "known_error": "In our tests it gave 0.35 to 1.6 times the measured resistivities of 37 compounds, and typically 0.85 times."}, "notes": ["The mesh of phonons stands for a supercell 13 Å wide. The electrons' smearing of 0.4 eV, with which the phonons were calculated, can hide a weak charge-density wave. For the sums over the Fermi surface, the phonons and their coupling were interpolated onto a much denser mesh.", "The resistivity that is given without an axis is the inverse of the conductivity's mean over directions, the mean free path is a mean too, and the plasma energy a root mean square.", "The wire is a square one along the best of three directions at right angles, whose walls scatter every electron diffusely. Wires in other directions may differ: in our two tests on cubic metals, they gave up to 7% more in NiAl, and about twice as much in ReO₃.", "In our tests on 20 superconductors, λ in r²SCAN was typically 1.5 times the value inferred from experiment.", "The remaining notes are on the crystal's structure and ground state.", "r²SCAN puts grey tin, the reference for Sn, about 0.1 eV per atom too far below white tin, the metal (against the real difference in Mehl et al., arXiv:2010.07168). So a metal's formation energy can be about 0.1 eV too high for each Sn atom, as our fit to measured intermetallics also finds, with a wide scatter. That changes its energy above the hull only where elemental Sn is a competing phase."], "caution": "Some of these results are doubtful; see the notes after them.", "values": {"resistivity_300K_microohm_cm": 7.0, "resistivity_by_axis_300K_microohm_cm": {"a": 5.6, "c": 14}, "resistivity_rise_300K_percent_per_K": 0.36, "resistivity_77K_microohm_cm": 1.2, "resistivity_of_8nm_wire_along_best_of_three_axes_300K_microohm_cm": 16, "current_weighted_mean_free_path_300K_nm": 17, "drude_lifetime_300K_fs": 18, "electronic_thermal_conductivity_by_wiedemann_franz_300K_W_per_m_K": 100, "plasma_energy_eV": 6.2, "plasma_energy_by_axis_eV": {"a": 6.9, "c": 4.6}, "root_mean_square_fermi_speed_1e6_m_per_s": 0.87, "states_of_both_spins_at_fermi_level_per_eV_per_atom": 0.35, "electron_phonon_coupling_lambda": 0.24, "transport_electron_phonon_coupling": 0.23, "phonon_energy_below_which_half_of_the_transport_coupling_lies_meV": 14, "phonon_energy_below_which_half_of_the_resistivity_at_77K_lies_meV": 13}, "measured": ["Measured on Ni3Sn4 (C2/m): resistivity 28.5 μΩ cm (293 K).", "Measured on Ni3Sn4 (monoclinic, C2/m): resistivity 28.5 μΩ cm.", "Measured on Ni3Sn4 (C2/m): resistivity 28.5 μΩ cm (polycrystal, 295 K, van der Pauw).", "Measured on Ni3Sn4 (C2/m): resistivity 30 μΩ cm."], "structure": {"cell": {"a": 4.1, "c": 26.272}, "sites": [["Ni", "3a", 0, 0, 0], ["Ni", "6c", 0, 0, 0.0951], ["Sn", "6c", 0, 0, 0.2014], ["Sn", "6c", 0, 0, 0.3789]], "relaxed_in": "r²SCAN", "starting_structure": "a calculated one from the Alexandria database"}, "ground_state": {"method": "r²SCAN", "program": "dft", "energy_above_hull_meV_per_atom": 12, "magnetic_order": "none"}, "notes_on_the_results": {"notes": ["In μΩ cm, the resistivity is 1207 times the transport coupling, λ_tr, over the square of the plasma energy in eV, times 0.97 for how fully 300 K excites the phonons, and times 0.98 for the rest: the current favours the states that scatter least, and the bands change within kT of the Fermi level. The rise with temperature and the value at 77 K are by Ziman's formula, which at 77 K lay 10 to 80% above the full Boltzmann equation in our tests.", "The mean free path isn't scaled to the converged plasma energy, and its convergence with the mesh for the Fermi surface wasn't checked. With an eighth of the points on the mesh for the Fermi surface, the resistivity comes out within 1%, and the wire's differs by 2%. The full mesh's density of states is within 3% of the converged one. The phonons' own mesh wasn't refined. At q = (0, 0, 1.5) and q = (0.5, 0, 0.5) in the reciprocal axes of the cell that is given, where a distortion would double the primitive cell, the phonons are merely interpolated, so an instability there could be missed.", "The remaining notes are on the crystal's structure and ground state.", "Another structure of this formula, a measured one (COD 2106093) in space group C2/m, lies 5 meV per atom below the crystal."]}, "run_times": {"this_property": ["r²SCAN single point, 2 runs (7 atoms): 6 s (100 k-points) and 10 s (722 k-points) on 4 vCPUs (AMD EPYC).", "r²SCAN relaxation (7 atoms, 392 k-points, 2 steps): 11 s on 4 vCPUs (AMD EPYC).", "r²SCAN DFPT electron–phonon coupling with its ground state, Boltzmann resistivity and Eliashberg equations (7 atoms, 432 k-points, 16-point q-mesh, 8,192-point fine k- and q-mesh): 2.2 h on 60 vCPUs (Intel Xeon).", "Together these used 133 vCPU-hours."]}}